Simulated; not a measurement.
{"material": "PtGa₂ on GaN(000-1)", "family": "contacts to nitride semiconductors", "design": {"semiconductor": "GaN", "face": "(000-1)", "contact": "PtGa2"}, "name": "PtGa₂ on GaN(000-1)", "semiconductor": "GaN", "semiconductor_face": "(000-1)", "contact": "PtGa2", "contact_structure": "fluorite type", "contact_space_group": "Fm-3m", "spin": "none, so any magnetic order is left out", "terminating_element": null, "segregated_element": null, "method": "Periodic cells of alternating semiconductor and contact, each with two interfaces and its own orientation of the contact, which takes the strain. The learned potential PET-MAD chose each cell's endings and arrangement. Our DFT code then relaxed all but the semiconductor's middle in r²SCAN (PAW, 480 eV). A barrier joins r²SCAN's Fermi level to the bulk's HSE06 band edges through the electrostatic potential in that middle, with spin–orbit coupling in the valence edge. It is the named face's, and the interface energy is the mean of that face's and the opposite one's. The interface energy is against the bulk semiconductor and the strained contact, whose strain energy is the learned potential's, at the chemical potentials given, which are in the middle of any range that is left free, and against the pure element for any added atoms. That with no reservoir has each cell at the potentials that favour it least, of those that the two crystals allow. A relaxation has settled once its forces are under 0.12 eV/Å and the next step promises under 0.03 eV, or once they are under 0.35 eV/Å and two steps have gained under 0.03 eV.", "check_against_measurements": {"summary": "This method failed its comparison with measurements on such contacts. Against published electron barriers of 13 contacts on GaN and AlN, it was 1.16 eV off (root mean square), though studies of n-type and p-type layers differ by more than that among themselves. Within one study, the difference between two contacts was 1.00 eV off, which is worse than the 0.42 eV of predicting none. AlGaN₂, BN, most compounds and interface energies are unchecked. That comparison came before the search was made to favour stoichiometric faces, and a rerun of most of its cases was still worse than predicting none. The calculated gaps of GaN and AlN are 3.15 and 5.61 eV, against a measured 3.43 (Liu et al., MRS Proceedings) and 6.02 (Physical Review B 82, 075208, 2010). So these values are this method's, and aren't known to be a real contact's.", "properties": {}}, "notes": ["with one cell, the barrier is that of the arrangement found, and another search could give a different one", "on this polar face the barrier is rough, as the potential's slope in the semiconductor's middle is followed in a straight line to the face", "every interface is clean and at 0 K; the search lets the outer 3 to 4 Å of each crystal mix, which for a reactive metal can take up most or all of the contact, as that may be only 11 Å thick", "the search is short and can miss the lowest arrangement, and the barriers have no image lowering or band bending", "the k-mesh is shifted to leave out the zone's centre, so states at a band's very edge aren't sampled; a negative barrier means that the Fermi level lies in the band, and its size is rough", "VASP supplied the band edges' small steps from the k-mesh to the true extrema, and the spin–orbit shift", "in choosing the cells, any more or less N than a stoichiometric face has was priced at whichever end of the semiconductor's range of chemical potentials favours it least", "the search could add or remove outer atoms, so the element that meets the contact needn't be the one that usually ends this face"], "electron_barrier_eV": 1.42, "hole_barrier_eV": 1.73, "hse06_band_gap_eV": 3.15, "interface_energy_J_per_m2": 1.48, "interface_energy_with_no_reservoir_J_per_m2": 1.61, "values_are": "means over the cells", "cells_without_a_result": 0, "barrier_standard_error_eV": 0.27, "barrier_standard_error_is": "from the 0.27 eV by which such a contact's cells usually scatter", "chemical_potentials_against_the_elements_eV": {"Ga": -0.47, "N": -0.83, "Pt": -0.95}, "cells": [{"contact_face": "(111)", "contact_strains_percent": [0.5, 0.5], "area_angstrom2": 61.6, "formula": "Ga95N63Pt17", "electron_barrier_eV": 1.42, "hole_barrier_eV": 1.73, "interface_energy_J_per_m2": 1.48, "rough_electron_barrier_at_the_opposite_face_eV": 0.9, "k_mesh": [4, 4, 1], "largest_force_eV_per_angstrom": 0.096, "relaxation_settled": true, "thickest_mixed_layer_angstrom": 0.0, "contact_atoms": 49, "contact_atoms_over_3.6_angstrom_from_the_semiconductors": 33, "structure_from_the_learned_potential": {"lattice_angstrom": [[6.377, 5.523, 0.0], [-7.971, 2.761, 0.0], [-4.409, -3.276, 37.213]], "species": ["Ga", "Ga", "Ga", "Ga", "Pt", "Pt", "Pt", "Pt", "Ga", "Ga", "Ga", "Ga", "Pt", "Ga", "N", "Ga", "Ga", "Ga", "N", "N", "N", "Ga", "Ga", "Ga", "N", "N", "N", "Ga", "Ga", "Ga", "Ga", "Ga", "Ga", "N", "N", "N", "N", "N", "N", "N", "Ga", "Ga", "Ga", "Ga", "Ga", "Ga", "Ga", "Ga", "N", "N", "N", "N", "N", "N", "N", "Ga", "Ga", "Ga", "Ga", "Ga", "Ga", "Ga", "N", "N", "N", "N", "N", "N", "N", "Ga", "Ga", "Ga", "Ga", "Ga", "Ga", "Ga", "N", "N", "N", "N", "N", "N", "N", "Ga", "Ga", "Ga", "Ga", "Ga", "Ga", "Ga", "N", "N", "N", "N", "N", "N", "N", "Ga", "Ga", "Ga", "Ga", "Ga", "Ga", "Ga", "N", "N", "N", "N", "N", "N", "N", "Ga", "Ga", "Ga", "Ga", "Ga", "Ga", "Ga", "N", "N", "N", "N", "N", "N", "N", "Ga", "Ga", "Ga", "Ga", "Ga", "Ga", "Ga", "N", "N", "N", "N", "N", "N", "N", "Ga", "Ga", "Ga", "Ga", "Pt", "Pt", "Pt", "Pt", "Ga", "Ga", "Ga", "Ga", "Ga", "Ga", "Ga", "Ga", "Pt", "Pt", "Pt", "Pt", "Ga", "Ga", "Ga", "Ga", "Ga", "Ga", "Ga", "Ga", "Pt", "Pt", "Pt", "Pt", "Ga", "Ga", "Ga", "Ga"], "cartesian_positions_angstrom": [[-0.032, 2.638, -15.134], [-4.059, 3.806, -15.011], [-0.883, 6.394, -14.448], [2.928, 5.047, -14.412], [-2.474, 1.86, -14.381], [0.637, 4.775, -13.337], [-6.539, 3.299, -14.475], [-3.324, 5.865, -13.544], [2.253, 2.63, -13.302], [5.407, 5.468, -13.442], [-1.78, 3.97, -13.233], [1.538, 7.266, -13.151], [-0.113, 2.062, -12.604], [-3.185, 5.551, -10.941], [1.574, 6.433, -10.019], [-1.533, 2.737, -10.616], [1.484, 2.731, -10.631], [0.015, 0.109, -10.73], [-3.166, 3.695, -10.166], [-1.572, 6.482, -10.228], [3.163, 3.629, -10.118], [0.045, 5.488, -10.846], [-4.763, 2.729, -10.796], [3.158, 5.496, -10.356], [-1.621, 0.891, -9.964], [-6.324, 3.654, -10.016], [-0.012, 3.735, -9.929], [-3.182, 3.684, -8.157], [-1.589, 6.446, -8.202], [3.187, 3.636, -8.091], [-1.586, 0.916, -8.005], [-6.36, 3.664, -8.069], [-0.0, 3.708, -8.019], [-4.756, 2.767, -7.463], [-0.027, 5.551, -7.446], [3.174, 5.494, -7.475], [-3.168, 5.519, -7.518], [6.387, 5.5, -7.473], [-1.608, 2.767, -7.454], [1.595, 2.748, -7.45], [1.567, 6.45, -8.051], [-4.77, 2.768, -5.501], [-3.179, 5.521, -5.532], [-1.601, 2.766, -5.494], [-0.011, 5.536, -5.492], [0.005, -0.013, -5.505], [1.596, 2.755, -5.491], [3.182, 5.51, -5.497], [-6.377, 3.673, -4.877], [3.196, 3.67, -4.882], [-3.187, 3.69, -4.874], [-1.604, 6.44, -4.87], [-1.595, 0.916, -4.886], [-0.0, 3.685, -4.879], [1.595, 6.445, -4.878], [-6.377, 3.682, -2.917], [3.188, 3.682, -2.917], [-3.188, 3.682, -2.917], [-1.594, 6.443, -2.917], [-1.594, 0.92, -2.917], [0.0, 3.682, -2.917], [1.594, 6.443, -2.917], [-4.783, 2.761, -2.277], [-3.188, 5.522, -2.277], [-1.594, 2.761, -2.277], [0.0, 5.522, -2.277], [0.0, 0.0, -2.277], [1.594, 2.761, -2.277], [3.188, 5.522, -2.277], [-4.783, 2.761, -0.32], [-3.188, 5.522, -0.32], [-1.594, 2.761, -0.32], [0.0, 5.522, -0.32], [0.0, 0.0, -0.32], [1.594, 2.761, -0.32], [3.188, 5.522, -0.32], [-6.377, 3.682, 0.32], [3.188, 3.682, 0.32], [-3.188, 3.682, 0.32], [-1.594, 6.443, 0.32], [-1.594, 0.92, 0.32], [0.0, 3.682, 0.32], [1.594, 6.443, 0.32], [-6.377, 3.682, 2.277], [3.188, 3.682, 2.277], [-3.188, 3.682, 2.277], [-1.594, 6.443, 2.277], [-1.594, 0.92, 2.277], [0.0, 3.682, 2.277], [1.594, 6.443, 2.277], [-4.783, 2.761, 2.917], [-3.188, 5.522, 2.917], [-1.594, 2.761, 2.917], [0.0, 5.522, 2.917], [0.0, 0.0, 2.917], [1.594, 2.761, 2.917], [3.188, 5.522, 2.917], [-4.782, 2.76, 4.866], [-3.187, 5.524, 4.867], [-1.595, 2.768, 4.87], [0.006, 5.53, 4.867], [0.003, 0.002, 4.868], [1.595, 2.764, 4.869], [3.185, 5.524, 4.87], [-6.372, 3.683, 5.505], [3.191, 3.681, 5.508], [-3.196, 3.684, 5.508], [-1.592, 6.442, 5.505], [-1.596, 0.921, 5.494], [0.001, 3.692, 5.504], [1.595, 6.447, 5.528], [-6.366, 3.684, 7.456], [-1.58, 6.444, 7.454], [-3.208, 3.682, 7.459], [3.193, 3.671, 7.459], [-1.598, 0.919, 7.439], [-0.002, 3.708, 7.455], [1.596, 6.453, 7.491], [-7.969, 2.767, 8.061], [-1.602, 2.769, 8.047], [3.194, 5.505, 8.095], [1.58, 2.768, 8.081], [-3.169, 5.522, 8.102], [-4.791, 2.767, 8.158], [0.002, 5.541, 8.142], [0.008, 0.054, 9.99], [-1.628, 2.77, 9.971], [1.549, 2.764, 10.028], [3.232, 5.454, 10.042], [-3.126, 5.514, 10.051], [-4.796, 2.773, 10.158], [0.013, 5.575, 10.122], [-1.593, 0.943, 10.601], [-6.424, 3.72, 10.729], [-0.055, 3.716, 10.652], [-1.591, 6.535, 10.732], [1.675, 6.4, 10.735], [3.192, 3.572, 10.668], [-3.17, 3.676, 10.72], [-1.578, 7.145, 12.628], [-4.697, 5.502, 12.461], [-0.451, 3.662, 12.566], [2.189, 6.197, 12.637], [-3.133, 3.347, 12.919], [1.062, 1.49, 12.96], [4.041, 4.666, 13.792], [0.064, 5.72, 13.894], [-1.518, 1.193, 12.565], [-5.368, 2.62, 13.943], [-2.444, 5.268, 14.398], [1.626, 3.709, 14.391], [3.804, 3.765, 16.131], [-0.187, 5.084, 16.267], [0.605, 1.269, 15.47], [-3.055, 2.644, 15.416], [1.451, 3.322, 16.957], [-2.565, 4.74, 16.958], [-1.72, 0.686, 16.348], [-5.717, 2.026, 16.331], [-1.695, 7.24, 17.197], [2.32, 5.861, 17.169], [-4.995, 4.075, 17.567], [-1.009, 2.727, 17.628], [1.188, 2.63, 19.368], [-2.791, 4.024, 19.359], [-1.854, 0.253, 18.991], [-5.862, 1.647, 18.981], [-1.154, 2.292, 20.309], [-5.147, 3.683, 20.29], [2.051, 5.141, 19.56], [-1.926, 6.506, 19.6], [3.68, 3.372, 20.358], [-0.319, 4.742, 20.424], [0.367, 0.279, 21.007], [-3.597, 1.719, 20.937]]}, "structure_relaxed_in_r2scan": {"lattice_angstrom": [[6.377, 5.523, 0.0], [-7.971, 2.761, 0.0], [-4.354, -3.23, 37.215]], "species": ["Ga", "Ga", "Ga", "Ga", "Pt", "Pt", "Pt", "Pt", "Ga", "Ga", "Ga", "Ga", "Pt", "Ga", "N", "Ga", "Ga", "Ga", "N", "N", "N", "Ga", "Ga", "Ga", "N", "N", "N", "Ga", "Ga", "Ga", "Ga", "Ga", "Ga", "N", "N", "N", "N", "N", "N", "N", "Ga", "Ga", "Ga", "Ga", "Ga", "Ga", "Ga", "Ga", "N", "N", "N", "N", "N", "N", "N", "Ga", "Ga", "Ga", "Ga", "Ga", "Ga", "Ga", "N", "N", "N", "N", "N", "N", "N", "Ga", "Ga", "Ga", "Ga", "Ga", "Ga", "Ga", "N", "N", "N", "N", "N", "N", "N", "Ga", "Ga", "Ga", "Ga", "Ga", "Ga", "Ga", "N", "N", "N", "N", "N", "N", "N", "Ga", "Ga", "Ga", "Ga", "Ga", "Ga", "Ga", "N", "N", "N", "N", "N", "N", "N", "Ga", "Ga", "Ga", "Ga", "Ga", "Ga", "Ga", "N", "N", "N", "N", "N", "N", "N", "Ga", "Ga", "Ga", "Ga", "Ga", "Ga", "Ga", "N", "N", "N", "N", "N", "N", "N", "Ga", "Ga", "Ga", "Ga", "Pt", "Pt", "Pt", "Pt", "Ga", "Ga", "Ga", "Ga", "Ga", "Ga", "Ga", "Ga", "Pt", "Pt", "Pt", "Pt", "Ga", "Ga", "Ga", "Ga", "Ga", "Ga", "Ga", "Ga", "Pt", "Pt", "Pt", "Pt", "Ga", "Ga", "Ga", "Ga"], "cartesian_positions_angstrom": [[-0.055, 2.655, -15.146], [-4.07, 3.816, -14.99], [-0.913, 6.433, -14.445], [2.966, 5.076, -14.392], [-2.463, 1.91, -14.395], [0.645, 4.834, -13.336], [-6.554, 3.334, -14.527], [-3.321, 5.876, -13.564], [2.234, 2.669, -13.314], [5.4, 5.487, -13.386], [-1.781, 3.984, -13.198], [1.501, 7.307, -13.151], [-0.11, 2.077, -12.614], [-3.182, 5.551, -10.954], [1.577, 6.435, -10.008], [-1.535, 2.744, -10.635], [1.491, 2.731, -10.663], [0.007, 0.111, -10.755], [-3.169, 3.696, -10.156], [-1.57, 6.48, -10.226], [3.17, 3.628, -10.115], [0.057, 5.488, -10.851], [-4.762, 2.727, -10.803], [3.164, 5.497, -10.353], [-1.622, 0.901, -9.96], [-6.323, 3.653, -10.025], [-0.003, 3.739, -9.934], [-3.181, 3.683, -8.165], [-1.588, 6.446, -8.212], [3.188, 3.632, -8.102], [-1.585, 0.918, -8.014], [-6.36, 3.662, -8.088], [0.003, 3.707, -8.03], [-4.756, 2.769, -7.456], [-0.028, 5.552, -7.441], [3.173, 5.492, -7.469], [-3.166, 5.519, -7.512], [6.389, 5.5, -7.47], [-1.604, 2.769, -7.449], [1.597, 2.745, -7.447], [1.565, 6.452, -8.053], [-4.77, 2.767, -5.502], [-3.178, 5.521, -5.534], [-1.602, 2.766, -5.496], [-0.012, 5.535, -5.494], [0.006, -0.014, -5.509], [1.598, 2.754, -5.494], [3.182, 5.508, -5.5], [-6.376, 3.673, -4.873], [3.197, 3.671, -4.877], [-3.186, 3.692, -4.87], [-1.603, 6.442, -4.866], [-1.594, 0.915, -4.883], [0.002, 3.684, -4.875], [1.596, 6.444, -4.874], [-6.377, 3.682, -2.917], [3.188, 3.682, -2.917], [-3.188, 3.682, -2.917], [-1.594, 6.443, -2.917], [-1.594, 0.92, -2.917], [0.0, 3.682, -2.917], [1.594, 6.443, -2.917], [-4.783, 2.761, -2.277], [-3.188, 5.522, -2.277], [-1.594, 2.761, -2.277], [0.0, 5.522, -2.277], [0.0, 0.0, -2.277], [1.594, 2.761, -2.277], [3.188, 5.522, -2.277], [-4.783, 2.761, -0.32], [-3.188, 5.522, -0.32], [-1.594, 2.761, -0.32], [0.0, 5.522, -0.32], [0.0, 0.0, -0.32], [1.594, 2.761, -0.32], [3.188, 5.522, -0.32], [-6.377, 3.682, 0.32], [3.188, 3.682, 0.32], [-3.188, 3.682, 0.32], [-1.594, 6.443, 0.32], [-1.594, 0.92, 0.32], [0.0, 3.682, 0.32], [1.594, 6.443, 0.32], [-6.377, 3.682, 2.277], [3.188, 3.682, 2.277], [-3.188, 3.682, 2.277], [-1.594, 6.443, 2.277], [-1.594, 0.92, 2.277], [0.0, 3.682, 2.277], [1.594, 6.443, 2.277], [-4.783, 2.761, 2.917], [-3.188, 5.522, 2.917], [-1.594, 2.761, 2.917], [0.0, 5.522, 2.917], [0.0, 0.0, 2.917], [1.594, 2.761, 2.917], [3.188, 5.522, 2.917], [-4.783, 2.757, 4.87], [-3.187, 5.52, 4.87], [-1.595, 2.765, 4.874], [0.006, 5.526, 4.87], [0.003, -0.002, 4.871], [1.595, 2.761, 4.872], [3.185, 5.52, 4.873], [-6.372, 3.681, 5.506], [3.192, 3.677, 5.509], [-3.196, 3.681, 5.508], [-1.59, 6.439, 5.504], [-1.596, 0.919, 5.494], [0.002, 3.688, 5.505], [1.596, 6.443, 5.528], [-6.366, 3.68, 7.461], [-1.58, 6.437, 7.456], [-3.206, 3.678, 7.462], [3.194, 3.664, 7.463], [-1.598, 0.913, 7.44], [0.001, 3.703, 7.459], [1.596, 6.443, 7.495], [-7.969, 2.761, 8.055], [-1.599, 2.762, 8.042], [3.197, 5.497, 8.097], [1.582, 2.764, 8.087], [-3.167, 5.517, 8.104], [-4.788, 2.759, 8.15], [0.001, 5.535, 8.148], [0.012, 0.043, 9.988], [-1.63, 2.763, 9.97], [1.55, 2.749, 10.042], [3.236, 5.443, 10.046], [-3.13, 5.5, 10.06], [-4.793, 2.763, 10.151], [0.012, 5.563, 10.135], [-1.588, 0.936, 10.593], [-6.42, 3.701, 10.71], [-0.057, 3.705, 10.663], [-1.592, 6.526, 10.746], [1.676, 6.388, 10.728], [3.196, 3.562, 10.684], [-3.171, 3.664, 10.702], [-1.57, 7.137, 12.631], [-4.7, 5.5, 12.487], [-0.46, 3.628, 12.577], [2.196, 6.22, 12.624], [-3.158, 3.332, 12.92], [1.065, 1.468, 12.931], [4.055, 4.676, 13.801], [0.07, 5.692, 13.882], [-1.531, 1.183, 12.552], [-5.385, 2.594, 13.942], [-2.441, 5.242, 14.384], [1.621, 3.696, 14.364], [3.799, 3.768, 16.102], [-0.195, 5.088, 16.256], [0.665, 1.288, 15.482], [-3.088, 2.697, 15.448], [1.458, 3.336, 16.963], [-2.577, 4.76, 16.978], [-1.734, 0.691, 16.3], [-5.734, 2.023, 16.322], [-1.72, 7.235, 17.12], [2.299, 5.852, 17.117], [-5.008, 4.069, 17.568], [-1.019, 2.722, 17.569], [1.208, 2.663, 19.384], [-2.768, 4.026, 19.37], [-1.854, 0.289, 18.978], [-5.842, 1.672, 18.976], [-1.138, 2.293, 20.315], [-5.132, 3.698, 20.299], [2.055, 5.166, 19.503], [-1.917, 6.529, 19.523], [3.702, 3.402, 20.322], [-0.321, 4.765, 20.415], [0.374, 0.274, 20.982], [-3.586, 1.726, 20.975]]}}], "notes_on_the_results": {"notes": ["the search could add or remove atoms at the chemical potentials given, as if from a reservoir, and the interface energy includes what that gained; had the two crystals been their only source, with pure elements left over, the same cells would give 1.61 J/m², or less if those elements reacted in turn"]}, "run_times": ["structure search with the learned potential PET-MAD (175 atoms): 830 s on 16 vCPUs (AMD EPYC).", "r²SCAN relaxation in our DFT code (175 atoms): 204 s on 16 vCPUs (AMD EPYC).", "r²SCAN single point in our DFT code (175 atoms): 980 s on 16 vCPUs (Intel Xeon)."]}